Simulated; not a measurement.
{"formula": "ZrNbCu2Ge4", "space_group": "P4mm", "property": "electric field gradients and quadrupole couplings", "method": {"name": "r²SCAN", "program": "dft", "known_error": "In our tests on 74 crystals, 83 quadrupole couplings of various elements lay typically 10% from the measured ones, and within 25% four times in five, though small ones can be far off."}, "notes": ["The gradients are for atoms at rest. Vzz is the tensor's principal value of largest size. A coupling is the size of eQVzz/h, for the isotope's tabulated quadrupole moment Q (Stone, IAEA, INDC(NDS)-0833, 2021). A site's number counts its element's sites in the structure's order."], "caution": "Some of these results are doubtful; see the notes after them.", "structure": {"cell": {"a": 3.719, "c": 9.132}, "sites": [["Zr", "1a", 0, 0, 0], ["Nb", "1b", 0.5, 0.5, 0.4649], ["Cu", "2c", 0.5, 0, 0.7289], ["Ge", "1a", 0, 0, 0.553], ["Ge", "1b", 0.5, 0.5, 0.9053], ["Ge", "2c", 0.5, 0, 0.2398]], "relaxed_in": "r²SCAN", "starting_structure": "a calculated one from the Open Quantum Materials Database"}, "values": {"sites": {"Zr": {"Vzz_1e21_V_per_m2": 1.11, "asymmetry": 0.0, "isotope": "91Zr", "quadrupole_coupling_size_MHz": 4.71, "highest_NQR_line_MHz": 1.41}, "Nb": {"Vzz_1e21_V_per_m2": -3.5, "asymmetry": 0.0, "isotope": "93Nb", "quadrupole_coupling_size_MHz": 27.1, "highest_NQR_line_MHz": 4.51}, "Cu": {"Vzz_1e21_V_per_m2": 1.7, "asymmetry": 0.03, "Vzz_axis": "along c", "isotope": "63Cu", "quadrupole_coupling_size_MHz": 9.03, "highest_NQR_line_MHz": 4.52}, "Ge1": {"Vzz_1e21_V_per_m2": 7.16, "asymmetry": 0.0, "isotope": "73Ge", "quadrupole_coupling_size_MHz": 33.9, "highest_NQR_line_MHz": 5.66}, "Ge2": {"Vzz_1e21_V_per_m2": 11.4, "asymmetry": 0.0, "isotope": "73Ge", "quadrupole_coupling_size_MHz": 54.2, "highest_NQR_line_MHz": 9.04}, "Ge3": {"Vzz_1e21_V_per_m2": -12.4, "asymmetry": 0.06, "isotope": "73Ge", "quadrupole_coupling_size_MHz": 58.8, "highest_NQR_line_MHz": 9.8}}}, "ground_state": {"method": "r²SCAN", "program": "dft", "energy_above_hull_meV_per_atom": 0, "magnetic_order": "none"}, "notes_on_the_results": {"notes": ["By Löwdin's projections, Cu's d orbitals hold 9.71 electrons, and dxy + dx²−y² − (dxz + dyz)/2 − dz² is +0.03, with z along the axis of Vzz. These counts move charge from anions to cations, so they compare only between sites with like neighbours, and to about 0.03 electron. A positive imbalance makes Vzz more positive, but uneven p orbitals, which aren't counted, often outweigh it.", "At Zr, Nb, Ge1, Ge2 and Ge3, a coarser mesh of k-points may change the gradient by up to a quarter, or by 0.04 × 10²¹ V/m² where it is small."]}, "run_times": {"this_property": ["r²SCAN single point with electric field gradients (8 atoms, 3,072 k-points): 24 s on 16 vCPUs (AMD EPYC).", "r²SCAN single point with electric field gradients (8 atoms, 1,440 k-points): 40 s on 4 vCPUs (AMD EPYC).", "r²SCAN single point (8 atoms, 726 k-points): 46 s on 4 vCPUs (AMD EPYC).", "Together these used 12 vCPU-minutes."]}}